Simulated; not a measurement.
{"material": "amorphous Ge₂₀Se₅₀Te₃₀", "nominal_atomic_percent": {"Ge": 20.0, "Se": 50.0, "Te": 30.0}, "how_its_cells_were_made": "A learned potential (a NEP) cooled 6 melts of about 100 atoms (starting temperature 1200 K) at 0.7 K/ps, under 0.3 GPa, and another, PET-MAD, annealed them. VASP, in r²SCAN+rVV10 without spin, then relaxed each glass's atoms and volume at 0 K. The melts were cooled under a load, which was chosen to bring six trial glasses near their measured densities. So fast a quench leaves more disorder than a real glass has, and the composition may really crystallise or unmix.", "cell": "Number 4 of 6. One cell's values scatter about the glass's.", "atoms_in_the_cell": {"Ge": 20, "Se": 50, "Te": 30}, "structure": {"method": "A learned potential's quench, last relaxed in r²SCAN+rVV10 by our DFT code.", "cubic_cell_side_angstrom": 14.89, "positions_angstrom": {"Ge": [[4.54, 3.23, 13.7], [1.33, 3.81, 0.01], [9.46, 9.15, 13.01], [9.02, 7.35, 1.19], [11.21, 12.78, 2.76], [9.81, 1.61, 0.59], [0.71, 3.43, 3.52], [14.09, 5.4, 5.33], [3.96, 3.3, 7.88], [14.19, 12.45, 12.39], [6.88, 10.78, 12.73], [2.35, 0.97, 5.35], [7.92, 2.41, 12.57], [3.04, 13.03, 6.8], [5.83, 4.53, 10.7], [14.23, 11.9, 2.27], [3.46, 9.47, 3.49], [6.44, 7.74, 4.03], [1.31, 12.95, 14.57], [11.33, 1.4, 12.28]], "Se": [[0.25, 2.29, 1.52], [5.09, 5.35, 12.8], [7.63, 6.3, 5.46], [2.91, 3.03, 4.37], [8.12, 3.99, 10.8], [2.23, 9.22, 1.45], [4.61, 3.45, 1.17], [3.95, 14.18, 4.93], [8.01, 9.45, 11.12], [5.32, 10.89, 3.15], [11.73, 9.5, 12.54], [8.43, 10.7, 14.52], [0.65, 5.81, 3.46], [6.7, 7.45, 1.66], [0.62, 12.92, 10.46], [3.34, 13.54, 13.54], [12.25, 6.85, 4.81], [4.11, 7.33, 4.27], [5.3, 0.22, 1.76], [3.5, 10.41, 11.79], [9.56, 5.33, 2.35], [6.82, 9.96, 4.76], [5.82, 6.12, 8.93], [13.06, 12.28, 4.29], [12.42, 12.12, 0.77], [1.83, 10.46, 4.98], [3.63, 10.78, 6.72], [9.17, 6.92, 13.74], [12.64, 0.04, 10.91], [9.15, 0.49, 11.95], [4.52, 2.65, 10.1], [11.52, 3.65, 11.72], [14.71, 14.46, 13.5], [11.99, 1.38, 14.56], [8.61, 3.45, 14.58], [2.32, 2.53, 13.19], [6.45, 12.89, 11.7], [1.34, 13.16, 2.02], [4.86, 9.91, 13.66], [12.28, 7.48, 0.89], [9.99, 2.07, 2.9], [9.39, 11.52, 3.35], [13.79, 3.06, 5.04], [14.43, 5.16, 14.1], [5.8, 1.38, 12.93], [10.68, 8.96, 1.86], [0.3, 14.86, 4.77], [0.11, 5.74, 7.48], [0.32, 10.87, 13.85], [3.0, 5.17, 1.04]], "Te": [[9.85, 11.91, 7.58], [12.68, 10.47, 8.81], [11.31, 0.63, 8.43], [9.8, 9.45, 6.28], [9.61, 1.52, 6.36], [11.79, 3.64, 9.03], [8.8, 14.13, 0.27], [7.34, 13.03, 7.44], [6.58, 4.11, 4.51], [7.42, 13.77, 2.63], [5.77, 11.85, 9.43], [0.56, 10.78, 9.09], [0.44, 7.93, 11.02], [0.88, 8.1, 6.62], [0.05, 9.42, 2.73], [5.04, 12.92, 0.42], [11.73, 6.58, 9.49], [14.88, 5.32, 11.59], [2.02, 1.47, 7.93], [0.4, 13.31, 6.85], [11.8, 0.33, 3.43], [6.25, 2.62, 6.72], [10.41, 4.07, 6.54], [3.19, 8.16, 10.62], [3.95, 14.25, 8.93], [3.41, 5.86, 8.07], [9.45, 7.67, 8.51], [12.1, 5.42, 2.39], [11.72, 12.06, 11.69], [13.18, 9.1, 6.32]]}}, "density": {"method": "The volume that VASP's r²SCAN+rVV10 gave after the learned potential's quench.", "known_error": "It was about 4% under the measured density in 32 chalcogenide glasses and films.", "g_per_cm3": 4.64}, "thermal_conductivity": {"method": "Calculated by the harmonic theory of Allen and Feldman, in r²SCAN+rVV10 without spin, by our plane-wave PAW DFT code. That relaxed the cell's atoms again at its volume, to 0.003 eV/Å, and found its force constants by perturbation theory, at 300 eV and Γ. They were interpolated to 4×4×4 wavevectors, with the long-ranged forces of the Born charges. A mode's diffusivity sums its couplings to the others by the heat flux, and we gave that sum's delta function a Gaussian's standard deviation of 0.34 meV, which is four spacings of the lower half of the modes. The modes have Bose–Einstein statistics, and the structure is frozen at every temperature. Anharmonicity, the long free paths of sound waves, any electrons' heat and a film's interfaces are left out.", "known_error": "It usually reads low, and it failed its check on changes. For about 35 chalcogenide glasses and films at room temperature, it gave a median of about 0.75 of the measured value, and 0.6 to 1.15 for eight in ten. Most bulk selenides read about 0.7, as did Ge₂Sb₂Te₅, the best-measured film, while one laboratory's films and two Te-rich glasses mostly read high. It followed the changes among bulk Ge–Ga–Se glasses, but among like tellurides it did worse than assuming none. Other temperatures are unchecked, and many such glasses soften or crystallise below 600 K.", "at_300_k_w_per_m_k": 0.124, "along_x_y_and_z_at_300_k_w_per_m_k": [0.14, 0.11, 0.123], "by_temperature_w_per_m_k": {"100 K": 0.116, "150 K": 0.121, "200 K": 0.123, "250 K": 0.124, "300 K": 0.124, "400 K": 0.125, "500 K": 0.125, "600 K": 0.125}}, "dielectric_response": {"method": "Perturbation theory in r²SCAN+rVV10 by our DFT code, on one shifted k-point, with the ions' part from the harmonic modes at Γ. One soft mode can dominate that part in a cell.", "known_error": "These weren't checked against measurements, and defect levels in a quenched cell's gap can inflate them. In 99 chalcogenide cells the electronic constant was a median 6% above that of a method in VASP, and the static one 9%. In this cell, the program warned that the k-points may be too few for this response.", "electronic_dielectric_constant": 9.27, "static_dielectric_constant": 17.9, "mean_born_charges_e": {"Ge": 2.41, "Se": -1.17, "Te": 0.34}}, "run_times": ["r²SCAN+rVV10 relaxation, perturbation theory with a field and Allen–Feldman sums in our DFT code (100 atoms): 2,933 s on 16 vCPUs (AMD EPYC)."]}